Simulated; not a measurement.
{"formula": "LuRhO3", "space_group": "Pnma", "property": "lattice thermal conductivity", "of": {"temperature_K": 600}, "method": {"name": "the phonons' Boltzmann equation with three-phonon, four-phonon and isotope scattering, and wave-like tunnelling between branches, on forces from r²SCAN", "program": "The DFT code, phono3py 4.13 and FourPhonon 1.3, with our own scripts for the force constants", "known_error": "In our tests near 300 K, some in PBEsol, crystals that were too anharmonic for this method or had imaginary modes came out at 0.3 to 4 times the measured value."}, "notes": ["The crystal is taken as perfectly ordered, and any mixing of its elements on one kind of site, as in a solid solution, would usually lower the conductivity, and greatly if their masses differ widely.", "An element's sites are numbered in the order in which the structure lists them.", "Wavevectors q are in the reciprocal axes of the conventional cell.", "The remaining notes are on the crystal's structure and ground state.", "In our tests on compounds of Rh, Ir, Pd, Pt or Au with oxygen or a halogen, the gap in r²SCAN was typically 30 to 50% narrower than HSE06's, which may itself be too wide."], "caution": "Some of these results are doubtful; see the notes after them.", "structure": {"cell": {"a": 5.687, "b": 7.514, "c": 5.176}, "sites": [["Lu", "4c", 0.0846, 0.25, 0.4688], ["Rh", "4a", 0, 0, 0], ["O", "4c", 0.4426, 0.25, 0.6414], ["O", "8d", 0.1883, 0.5655, 0.6754]], "relaxed_in": "r²SCAN", "starting_structure": "a calculated one from the Materials Project"}, "values": {"conductivity_W_per_m_K": null}, "ground_state": {"method": "r²SCAN", "program": "dft", "energy_above_hull_meV_per_atom": 0, "magnetic_order": "none"}, "notes_on_the_results": {"notes": ["The conductivity isn't settled, since at 600 K the calculated widths of its phonons are on average 31.5% of their frequencies, counting none as over 100%, and we trust this perturbation theory only up to 8%. Without four-phonon scattering, whose calculated rates are unsure once they are so high, the mean width would be 16.5%. The fitted force constants give no imaginary phonon.", "The solution itself came to 0.96 W/(m K), as a mean over directions. That and the figures below may be far off, and count as no values. In our tests, crystals that were too anharmonic mostly came out at 0.4 to 0.9 times their measured conductivities, but CuI at 4 times. The force constants were fitted to the forces in 70 randomly displaced supercells, with Born charges found by perturbation theory with r²SCAN.", "By direction, the solution came to 0.97 W/(m K) along a, 1.17 along b and 0.75 along c.", "The heat capacity is 3.48 MJ/(m³ K). In displacements as large as classical thermal motion's, the cubic forces are 21% of the harmonic ones. The strongest bonds set that figure, which says little of a loosely held atom. Over all the modes, most of which carry little heat, the phonons' widths are on average 31.5% of their frequencies, and would be 16.5% without four-phonon scattering. Four-phonon collisions make 35% of the scattering of those that carry the heat.", "Half of the heat is carried by phonons below 230 cm⁻¹, and nine tenths below 530, in a spectrum that reaches 664. Half is carried by free paths of over 0.51 nm, in modes that hold 5.4% of the heat capacity. Half is carried by phonons that are faster than 2.1 km/s, and half by those that live longer than 0.30 ps. These medians follow whichever modes still carry the heat, so more scattering can raise them.", "By frequency, in steps of 100 cm⁻¹ from zero, the shares of the heat are 30, 13, 13, 6, 24 and 10%, with 3% above 600. By branch, counted from the lowest at each wavevector, the first 6 carry 5, 6, 12, 4, 1 and 1%, and the other 54 together 70%.", "These are the 8 modes with the largest shares of the heat on this mesh of 315 wavevectors, each with its number of equivalent wavevectors, its frequency, speed and lifetime, and their joint share: branch 3 at q = (1/7, 0, 1/9), ×4, 30 cm⁻¹, 2.8 km/s, 8.2 ps, 6.3%; branch 2 at q = (1/7, 0, 0), ×2, 25 cm⁻¹, 2.8 km/s, 3.6 ps, 1.7%; branch 1 at q = (0, 1/5, 1/9), ×4, 32 cm⁻¹, 2.6 km/s, 2.2 ps, 1.5%; branch 3 at q = (1/7, 0, 0), ×2, 30 cm⁻¹, 3.5 km/s, 1.7 ps, 1.2%; branch 4 at q = (1/7, 0, 0), ×2, 53 cm⁻¹, 6.2 km/s, 0.53 ps, 1.2%; branch 2 at q = (1/7, 1/5, 0), ×4, 34 cm⁻¹, 2.4 km/s, 1.6 ps, 1.0%; branch 1 at q = (0, 1/5, 0), ×2, 21 cm⁻¹, 2.4 km/s, 2.6 ps, 1.0%; branch 2 at q = (0, 1/5, 0), ×2, 25 cm⁻¹, 2.8 km/s, 1.9 ps, 1.0%. The modes nearest Γ also stand for the longer waves that the mesh misses, so their shares, and those of the lowest frequencies, depend on the mesh. The four-phonon rates are sampled at random, so the lifetime and share of a mode that is scattered mostly that way can be far off.", "It would be 42% higher without four-phonon scattering, the same with one isotope of each element, and the same by relaxation times. Tunnelling between modes gives 61% of it, or 0.59 W/(m K), which is left out of the shares of the heat above. Our own correction for the longest sound waves, which phono3py's mesh samples poorly, gives 3% of the conductivity. In grains of 100 nm, whose walls scatter every phonon, it is 0.95 W/(m K), or 99% as much. That includes 0.59 W/(m K) of tunnelling, which was calculated again with the walls' scattering added to the modes' widths. Of the heat in those grains, tunnelling aside, half is carried below 236 cm⁻¹ and nine tenths below 536, and the lowest three branches carry 22%. With tunnelling, the conductivity within such a grain is 0.95 W/(m K) along a, 1.16 along b and 0.75 along c. Tunnelling isn't calculated again for the mean values without four-phonon scattering and with one isotope of each element, but is held at 0.59 W/(m K).", "By the fitted force constants, the lowest optical mode at Γ is 21 cm⁻¹, with 65% of its kinetic energy on Lu and 26% on O (26% on O2); and the lowest mode of the waves that double the cell, at q = (1/2, 0, 0), is 34 cm⁻¹, moving the atoms mostly along b, with 68% of its kinetic energy on Lu and 26% on O (26% on O2). Under 40 cm⁻¹ the fit can be off by tens of cm⁻¹, and can hide a weak instability. A mode can be low because its atoms are heavy, so these shares needn't show which atom is held most loosely.", "At 600 K its phonons are strongly damped. Heat then also shifts their frequencies, which is left out, and can change the value by a third or more.", "In its harmonic spectrum, by frozen waves, a mode at Γ or on the zone's boundary is too soft, beside the calculation's noise, to be sure of its frequency or that it's real."]}, "run_times": {"this_property": ["Drawing of randomly displaced supercells: 2 s on 4 vCPUs (AMD EPYC).", "r²SCAN single point, 51 runs: from 32 s (60 atoms, 12 k-points) to 3.2 min (100 atoms, 2×2×2 k-mesh) on 4 vCPUs, summing to 74 min.", "r²SCAN single point, 23 runs: from 15 s (100 atoms, 6 k-points) to 56 s (100 atoms, 12 k-points) on 16 vCPUs, summing to 11 min.", "r²SCAN DFPT permittivity and Born charges with their ground state (20 atoms, 96 k-points, further k-points of its own for the field's response): 99 s on 4 vCPUs (Intel Xeon 6975P-C).", "phono3py and FourPhonon, phonon Boltzmann transport with three-phonon scattering and randomly sampled four-phonon processes, after a fit of force constants to given forces (20 atoms, 315 three-phonon q-points): 8.6 min on 16 vCPUs (AMD EPYC).", "Together these used 10 vCPU-hours."]}}